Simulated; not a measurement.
{"formula": "TiPd5Cu4", "space_group": "P4/mmm", "property": "electric field gradients and quadrupole couplings", "method": {"name": "r²SCAN", "program": "our DFT code", "known_error": "In our tests on 74 crystals, 83 quadrupole couplings of various elements lay typically 10% from the measured ones, and within 25% four times in five, though small ones can be far off."}, "notes": ["The gradients are for atoms at rest. Vzz is the tensor's principal value of largest size. A coupling is the size of eQVzz/h, for the isotope's tabulated quadrupole moment Q (Stone, IAEA, INDC(NDS)-0833, 2021). A site's number counts its element's sites in the structure's order."], "caution": "Some of these results are doubtful; see the notes after them.", "values": {"sites": {"Ti": {"Vzz_1e21_V_per_m2": 2.01, "asymmetry": 0.0, "isotope": "49Ti", "quadrupole_coupling_size_MHz": 12.0, "highest_NQR_line_MHz": 2.57}, "Pd1": {"Vzz_1e21_V_per_m2": -1.62, "asymmetry": 0.0, "isotope": "105Pd", "quadrupole_coupling_size_MHz": 25.9, "highest_NQR_line_MHz": 7.77}, "Pd2": {"Vzz_1e21_V_per_m2": -7.96, "asymmetry": 0.0, "isotope": "105Pd", "quadrupole_coupling_size_MHz": 127, "highest_NQR_line_MHz": 38.1}, "Pd3": {"Vzz_1e21_V_per_m2": -0.86, "asymmetry": 0.0, "isotope": "105Pd", "quadrupole_coupling_size_MHz": 13.7, "highest_NQR_line_MHz": 4.12}, "Cu1": {"Vzz_1e21_V_per_m2": 2.73, "asymmetry": 0.0, "Vzz_axis": "along c (towards a neighbouring Cu)", "isotope": "63Cu", "quadrupole_coupling_size_MHz": 14.5, "highest_NQR_line_MHz": 7.26}, "Cu2": {"Vzz_1e21_V_per_m2": 0.29, "asymmetry": 0.0, "Vzz_axis": "along c (towards a neighbouring Cu)", "isotope": "63Cu", "quadrupole_coupling_size_MHz": 1.57, "highest_NQR_line_MHz": 0.783}}}, "structure": {"cell": {"a": 3.116, "c": 14.103}, "sites": [["Ti", "1a", 0, 0, 0], ["Pd", "1d", 0.5, 0.5, 0.5], ["Pd", "2h", 0.5, 0.5, 0.1021], ["Pd", "2h", 0.5, 0.5, 0.3011], ["Cu", "2g", 0, 0, 0.2056], ["Cu", "2g", 0, 0, 0.4017]], "relaxed_in": "r²SCAN", "starting_structure": "a calculated one from the Alexandria database"}, "ground_state": {"method": "r²SCAN", "program": "our DFT code", "energy_above_hull_meV_per_atom": 65, "magnetic_order": "none"}, "notes_on_the_results": {"notes": ["By Löwdin's projections, Cu1's d orbitals hold 9.78 electrons, and dxy + dx²−y² − (dxz + dyz)/2 − dz² is +0.05, with z along the axis of Vzz; Cu2's d orbitals hold 9.78 electrons, and dxy + dx²−y² − (dxz + dyz)/2 − dz² is +0.01, with z along the axis of Vzz. These counts move charge from anions to cations, so they compare only between sites with like neighbours, and to about 0.03 electron. A positive imbalance makes Vzz more positive, but uneven p orbitals, which aren't counted, often outweigh it.", "The gradient at Pd1, Pd2 and Pd3 is what is left of large parts that cancel. In our repeats of gradients over 0.3 × 10²¹ V/m² that passed our other checks, our DFT code's and VASP's sizes differed by over a quarter at 3 of 36 sites of Pd and 12 of 55 of Pt.", "At Ti, Pd1, Pd2 and Pd3, a coarser mesh of k-points may change the gradient by up to a quarter, or by 0.04 × 10²¹ V/m² where it is small."]}, "run_times": {"this_property": ["Our DFT code, r²SCAN single point with electric field gradients (10 atoms, 2,704 k-points): 27 s on 16 vCPUs (AMD EPYC).", "Our DFT code, r²SCAN single point with electric field gradients (10 atoms, 1,350 k-points): 63 s on 4 vCPUs (Intel Xeon).", "Our DFT code, r²SCAN single point (10 atoms, 676 k-points): 49 s on 4 vCPUs (Intel Xeon).", "Together these used 15 vCPU-minutes."]}}